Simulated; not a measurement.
{"formula": "InSb", "space_group": "F-43m", "property": "a dopant's or impurity's charge states, levels and formation energy", "of": {"defect": "interstitial Cr"}, "series": ["Guests between the atoms in InSb (F-43m)", "Cr between the atoms in different crystals"], "results": {"r²SCAN+rVV10": {"method": {"name": "r²SCAN+rVV10 supercell at one k-point, searched from several starting structures in PBEsol, corrected for its size, and set against HSE06's band edges, with the energies of the states that are stable or nearly so from a larger supercell of 128 atoms at four k-points", "program": "VASP 6.6.1 for the supercells and the alignment of the band edges, and our DFT code for the host's permittivities, gap in HSE06 and competing phases, with our own scripts for the search, the relaxations and the size correction", "known_error": "As it's run here, against 10 measured levels of interstitials (all in Si or Ge), this method was 0.08 eV off on average, or 7% of the gap (18% at worst), where guessing mid-gap is 27% off. Any that it didn't find in the gap (2) count as at its edge. That passed our mark. For impurities of all sorts it missed our pass mark in Ge, since it lacked over a fifth of the levels and it often mistook the change from one guest to another: 29 levels were 24% of the gap off on average, and mostly too high. The tests of the method as it's run here weren't blind: the calculation, and our rules for which values count, were refined after results on those cases had been seen, though nothing was fitted to them. Formation energies were checked only for 8 interstitial 3d metals in Si, and were 0.43 eV (16%) from measured ones on average, and mostly too low.", "formation_energies": "They are VASP's, all raised by 0.01 eV, which is our DFT code's difference from it on single points at a charge of +1, each with its own elements. That is because VASP's PAW files here are lighter."}, "values": {"host_band_gap_in_HSE06_eV": 0.36, "stable_charges": [1, 0], "further_charges_may_be_stable": true, "transition_levels": [{"charges": "+1/0", "above_valence_band_eV": null, "below_conduction_band_eV": null}], "formation_energy_with_fermi_level_at_valence_band_top_eV": {"+3": 1.74, "+2": 1.09, "+1": 0.93, "0": null}, "formation_energy_with_fermi_level_in_mid_gap_eV": 1.11, "growth_for_these_energies": {"favours_the_defect": "most", "chemical_potentials_from_elements_at_0_K_eV": {"Cr": 0.0}, "in_equilibrium_with": ["elemental Cr"]}, "unpaired_electrons": {"+1": 5}}, "bader_charges": {"method": "Bader's partition of r²SCAN+rVV10's density in our DFT code, on VASP's structures and spins, in units of e. They are usually much smaller than formal charges.", "by_the_cell's_charge": {"+1": {"guest": 0.64, "nearest_neighbours": [{"element": "In", "count": 6, "mean_charge": 0.51, "in_the_perfect_crystal": 0.53}, {"element": "Sb", "count": 4, "mean_charge": -0.64, "in_the_perfect_crystal": -0.53}]}}}, "second_code": {"method": "Our DFT code repeated the stable states in r²SCAN+rVV10 as single points on VASP's structures and spins, with its own PAW files and its own energies of the elements. It then searched each for a lower electronic state, with the spin free and the atoms held. The structures, the band edges, any change in a larger supercell and any hydrogen-like estimate are taken from the first calculation, so those aren't checked.", "formation_energy_from_the_elements_in_mid_gap": {"VASP_eV": 1.1, "dft_eV": 1.11, "difference_as_percent": 0.8}, "search_by_charge": {"+1": "It found no state more than 0.05 eV lower."}}}, "HSE06": {"method": {"name": "HSE06 supercell at one k-point, with the atoms relaxed from where r²SCAN+rVV10 left them after a search in PBEsol, and corrected for its size, with r²SCAN+rVV10's changes of energy in a larger supercell of 128 atoms at four k-points", "program": "Our DFT code, after the semilocal runs in VASP 6.6.1, with our own scripts for the search, the relaxations and the size correction", "known_error": "As it's run here, against 9 measured levels of interstitials (all in Si or Ge), this method was 0.13 eV off on average, or 12% of the gap (28% at worst), where guessing mid-gap is 26% off. Any that it didn't find in the gap (2) count as at its edge. That missed our pass mark, since it lacked over a fifth of the levels. It gave no value for 1 more. For impurities of all sorts it missed our pass mark in Ge, since it lacked over a fifth of the levels and it often mistook the change from one guest to another: 30 levels were 24% of the gap off on average, and mostly too high. The tests of the method as it's run here weren't blind: the calculation, and our rules for which values count, were refined after results on those cases had been seen, though nothing was fitted to them."}, "values": {"host_band_gap_eV": 0.36, "stable_charges": [1, 0], "further_charges_may_be_stable": true, "transition_levels": [{"charges": "+1/0", "above_valence_band_eV": null, "below_conduction_band_eV": null}]}}, "DD-RSH-CAM": {"method": {"name": "DD-RSH-CAM supercell at one k-point, with the atoms relaxed from where r²SCAN+rVV10 left them after a search in PBEsol, and corrected for its size, with r²SCAN+rVV10's changes of energy in a larger supercell of 128 atoms at four k-points", "program": "Our DFT code, after the semilocal runs in VASP 6.6.1, with our own scripts for the search, the relaxations and the size correction", "known_error": "As it's run here, against 9 measured levels of interstitials (all in Si or Ge), this method was 0.23 eV off on average, or 20% of the gap (54% at worst), and mostly too high, where guessing mid-gap is 26% off. Any that it didn't find in the gap (2) count as at its edge. That missed our pass mark, since it lacked over a fifth of the levels. It gave no value for 1 more. For impurities of all sorts it missed our pass mark in Ge, since it lacked over a fifth of the levels and it often mistook the change from one guest to another: 30 levels were 23% of the gap off on average, and mostly too high. The tests of the method as it's run here weren't blind: the calculation, and our rules for which values count, were refined after results on those cases had been seen, though nothing was fitted to them."}, "values": {"host_band_gap_eV": 0.44, "stable_charges": [1, 0], "further_charges_may_be_stable": true, "transition_levels": [{"charges": "+1/0", "above_valence_band_eV": null, "below_conduction_band_eV": null}]}}}, "agreement": "The functionals r²SCAN+rVV10, HSE06 and DD-RSH-CAM agree that this defect can turn positive (a donor level), and that it is stable at a charge of +1 and 0. A level counts here however deep it is, and needn't dope the crystal. Further charges may be stable in each. No level has a value in two of them. Levels that aren't settled in r²SCAN+rVV10, HSE06 and DD-RSH-CAM are left out of this comparison, and may differ more. These results aren't independent: the hybrids start from r²SCAN+rVV10's structures and spins, or from each other's, and try no other charge, and r²SCAN+rVV10 takes HSE06's band edges.", "formation_energy_from_the_elements_in_mid_gap": {"about": "The guest comes from its element at 0 K, and any atom that it replaces returns to its own, so no compound limits their chemical potentials. The Fermi level is in the middle of HSE06's gap, and each method has its own lowest charge there. The elements have r²SCAN's structures and magnetic orders in each method, but for weak moments and moves worth under 0.05 eV, and any change that r²SCAN found in a larger supercell is added in each. Unless it's noted otherwise, the r²SCAN and rev-vdW-DF2 values are VASP's, shifted by our DFT code's difference from it on single points in r²SCAN. The HSE06 value comes from the same code and supercells as its levels, with no dispersion forces. The rev-vdW-DF2 value comes from single points in VASP on r²SCAN's structures and spins, at each charge within 0.5 eV of the lowest in r²SCAN. HSE06's and rev-vdW-DF2's formation energies haven't been checked against measurements.", "r²SCAN+rVV10": {"program": "VASP, shifted towards our DFT code", "charge": 1, "energy_eV": 1.11}, "HSE06": {"no_value": "It isn't settled in this method."}, "rev-vdW-DF2": {"program": "VASP, shifted towards our DFT code", "charge": 1, "energy_eV": 1.68}, "agreement": {"on_the_sign": "they agree", "spread_eV": 0.57, "spread_as_percent_of_the_mean_size": 41}}, "explaining_quantities": {"about": "These are for the first supercell, and the charges that came out stable, except those whose energy is only an estimate. Each functional relaxes from the last one's structure, and stops once it's predicted to gain under 8 meV more (16 in r²SCAN, after its first step), so distances may be a few hundredths of an Å off its own minimum, or still the last one's. One k-point can split bonds that should be equal, by as much as 6% for a soft centre in a narrow gap, and so a splitting of that size doesn't show a real distortion. A guest's move off its site may be false too. Orbitals are Kohn–Sham ones at the supercell's one k-point, which misses the band edges, and count from that functional's own valence-band top with no correction for the cell's charge, so they aren't transition levels. The nearest atoms needn't all be bonded.", "host_band_edges_on_r²SCAN+rVV10's_structure_with_the_mean_potentials_aligned": {"r²SCAN+rVV10": {"valence_band_top_eV": 0.0, "conduction_band_bottom_eV": 0.11}, "HSE06": {"valence_band_top_eV": -0.2, "conduction_band_bottom_eV": 0.16}}, "host_static_permittivity_in_HSE06_principal_values": [16.0, 16.0, 16.0], "r²SCAN+rVV10": {"moments_and_shares": "within VASP's atomic spheres", "by_charge": {"+1": {"no_atom_moved_in_this_functional": true, "nearest_atoms_Å": {"Sb": [2.84, 2.85, 2.88, 2.89], "In": [3.24, 3.24, 3.28, 3.29, 3.32, 3.38]}, "largest_move_of_a_host_atom_Å": 0.12, "the_cell's_moment_μB": 5, "moment_on_the_guest_μB": 3.76, "highest_filled_orbital": {"eV": 0.07, "percent_on_the_guest": 33}, "lowest_empty_orbital": {"eV": 1.05, "percent_on_the_guest": 6}}}}, "HSE06": {"moments_and_shares": "Hirshfeld's and Voronoi's, in our DFT code", "by_charge": {"+1": {"is_settled": false, "nearest_atoms_Å": {"Sb": [2.85, 2.86, 2.89, 2.9], "In": [3.25, 3.26, 3.29, 3.29, 3.32, 3.37]}, "largest_move_of_a_host_atom_Å": 0.12, "the_cell's_moment_μB": 5, "moment_on_the_guest_μB": 4.31, "highest_filled_orbital": {"eV": -0.05, "percent_on_the_guest": 11}, "lowest_empty_orbital": {"eV": 1.41, "percent_on_the_guest": 9}}}}, "DD-RSH-CAM": {"moments_and_shares": "Hirshfeld's and Voronoi's, in our DFT code", "by_charge": {"+1": {"is_settled": false, "nearest_atoms_Å": {"Sb": [2.86, 2.87, 2.9, 2.91], "In": [3.25, 3.26, 3.29, 3.3, 3.32, 3.37]}, "largest_move_of_a_host_atom_Å": 0.12, "the_cell's_moment_μB": 5, "moment_on_the_guest_μB": 4.43, "highest_filled_orbital": {"eV": -0.09, "percent_on_the_guest": 5}, "lowest_empty_orbital": {"eV": 1.43, "percent_on_the_guest": 9}}}}}, "structure": {"host": {"relaxed_in": "r²SCAN+rVV10", "relaxed_by": "our DFT code", "cell": {"a": 6.521}, "sites": [["In", "4a", 0, 0, 0], ["Sb", "4c", 0.25, 0.25, 0.25]], "starting_structure": "a measured one from the Crystallography Open Database"}, "defect_in_r²SCAN+rVV10": {"supercell_vectors_Å": [[9.781, 0.0, -9.781], [0.0, 9.781, -9.781], [9.781, 9.781, 0.0]], "the_16_nearest_atoms_from_the_guest_by_charge_Å": {"+1": [["Sb", -1.64, 1.61, 1.67], ["Sb", 1.68, 1.6, -1.66], ["Sb", 1.66, -1.71, 1.63], ["Sb", -1.62, -1.73, -1.65], ["In", 0.02, 3.24, 0.0], ["In", -3.24, -0.07, 0.01], ["In", 0.04, -0.08, -3.28], ["In", 0.02, -0.06, 3.29], ["In", 3.32, -0.06, -0.01], ["In", 0.03, -3.38, 0.0], ["Sb", -1.62, 4.83, -1.65], ["Sb", -4.85, 1.56, -1.63], ["Sb", 1.66, 4.83, 1.64], ["Sb", -1.6, 1.56, -4.89], ["Sb", -4.85, -1.7, 1.64], ["Sb", 1.66, 1.57, 4.89]]}}}, "notes": {"on all the methods": ["Charges from +4 to −4 were calculated, in a supercell of 54 atoms whose images lie 13.8 Å apart. There, at one mean-value k-point, away from Γ, VASP relaxed 76 defect structures with PBEsol, and then, with r²SCAN+rVV10, the best at each charge that the defect held. A relaxation stops, often at its first step in the second functional, once it is predicted to gain under 4 meV more in the first or 8 meV in the second (16 after its first step), and that gain is counted. One that runs out of steps may have up to 50 meV left. The size correction (after Kumagai and Oba) uses a static permittivity of 16.0, from our DFT code's perturbation theory with HSE06. That permittivity may not be converged. Of the structures in PBEsol, 24 began from random places, at charges of +2 and +1. Where PBEsol left other forms near the best there, the lowest few were relaxed in r²SCAN+rVV10 too. Last, one in PBEsol began from the best structure of a nearby charge. That stage found no clearly lower state that is counted.", "Only its likeliest places and some random ones were calculated, so a lower one may have been missed.", "A guest that takes a host atom's site, and leaves that atom between the others, can count as this defect too, but the search often misses such forms. The values aren't compared with those of the two as separate defects, which may cost less.", "Only the nearest neighbours are listed, so longer bonds may be left out.", "Every value leaves out spin–orbit coupling.", "The host was relaxed with its symmetry kept. On a coarser k-mesh that both codes took, VASP's gap with the supercell's PAW files differs from our DFT code's in HSE06 by +0.021 eV (+5.8%), and in DD-RSH-CAM by +0.098 eV (+22.5%). The conduction-band bottom is set by our DFT code's gap, so depths below it from VASP's cells would change by as much against VASP's own.", "DD-RSH-CAM's share of exact exchange comes from the electronic permittivity in HSE06, since r²SCAN nearly closes the gap, and wasn't made self-consistent. Fitted to the screening in the random-phase approximation on r²SCAN's bands, its inverse range is 1.12 Å⁻¹.", "Spin–orbit coupling closes the host's gap in r²SCAN, or nearly does, and may invert its bands, so that gap's change may understate how far the edges move.", "The search can still miss a lower structure. In 91 settled defects of a random sample, twelve further random starting structures at each charge that they held lowered the least energy at some Fermi level by over 0.1 eV in 11, in r²SCAN's first supercell. The median of those falls was 0.4 eV (17% of the gap), and the largest 1.9 eV. Counting unstable charges too, 27 of 424 states fell by over 0.1 eV. This record's values include no such further random structures.", "To scale any error here, 0.1 eV is 28% of this crystal's gap in HSE06. The tests and other runs of ours that the methods' notes cite mostly used earlier builds of the programs."], "on r²SCAN+rVV10": ["At a charge of −3, HSE06's search found another spin lower, by up to 0.26 eV. That may not have been run or counted in r²SCAN, so its energy there may be too high, and a level wrong or missing.", "Aligned by the mean electrostatic potential, HSE06's valence-band top lies 0.20 eV below r²SCAN+rVV10's, and its conduction-band bottom 0.05 eV above r²SCAN+rVV10's, whose gap is 0.11 eV with the supercell's settings. Spin–orbit coupling is left out, and may narrow that gap by up to a few tenths of an eV. Unless it is said below, a deep level stays put while those edges move, so its depth changes by that edge's shift.", "With r²SCAN+rVV10, VASP also relaxed the states that are stable or nearly so in a larger supercell, of 128 atoms whose images lie 18.4 Å apart, and corrected them likewise. That changed their energies by 0.00 eV at +2 and −0.02 eV at +1. In that cell they and the perfect crystal were last relaxed with four k-points in place of one, which by itself changed their energies by up to 0.01 eV, except that a state with a trapped or a widely spread carrier kept one, and takes that change from a state without it. The results include those changes, while the structures are the first cell's. Any other charge takes the change of the nearest one that was repeated. Counting from the valence-band top, the first cell alone gave (+1/0) not settled.", "The level (+1/0) isn't given: a further electron may well be held like the one before it, but this method can't show how deeply. It isn't known whether the defect can turn negative.", "At a charge of +1, with five unpaired electrons and 96% of the atoms' spin on one Cr, it has 4 Sb at 2.84 to 2.89 Å and 6 In at 3.24 to 3.38 Å.", "At a charge of −4 at least one starting structure didn't settle, or moved atoms too far out for this cell, and is left out. Where Cr has a partly filled d or f shell, its levels are less sure, since r²SCAN misplaces such a shell. At a charge of +3 a state with five unpaired electrons lay lowest in PBEsol, but had some of its charge in a band. So the one that was kept, with three unpaired electrons, may be an excited state, and that charge more stable than it seems.", "These further numbers aren't settled. A state at a charge of 0 isn't counted, since some of the charge is in a band. If it is counted, then by r²SCAN+rVV10's own states, at +4, +3, +2, +1, 0, −1, −2, −3 and −4, (+1/0) lies 2.07 eV inside the conduction band. A carrier in a wide orbital is counted from its band edge there, and moves with it from r²SCAN to HSE06. The energy of so spread an electron depends on the cell. At its one k-point, the perfect crystal's lowest empty level lies 1.10 eV above the conduction-band bottom.", "These numbers aren't settled, and are only for information. With the Fermi level at the valence-band top, the formation energy came out at 1.29 eV or less at a charge of 0. A bound isn't a run's energy, but that of the next charge with a weakly bound carrier added.", "With the Fermi level at the valence-band top, the formation energy is 4.82 eV at a charge of −2, 6.57 eV at −3 and 8.32 eV at −4. By these runs those charges are never stable, and in a larger cell the defect may not keep them.", "No formation energy is given at a charge of +4, where the spin that lay lowest in PBEsol had some of its charge in a band, so that the one that was kept may be an excited state.", "At a charge of +3 and +2, where it isn't stable, the last carriers may be the band's own, which only so small a cell holds near the defect.", "The chemical potentials rest on energies at 0 K in r²SCAN+rVV10, by our DFT code, of the elements, the host and any competing phases, each relaxed within its symmetry and searched for lower magnetic states in small cells. Those phases were picked from lists of known and predicted crystals by earlier calculations and learned potentials' estimates, so one may have been missed. Unmeasured cells that seem to be only the host with a little of the guest weren't counted."], "on HSE06": ["Our DFT code then relaxed the perfect cell and twelve of the defect's structures in HSE06, on the same lattice but without dispersion forces. The perfect cell's atoms hardly moved. The valence-band top is the perfect cell's highest level, moved by HSE06's step from its k-point to the true top, and the gap of 0.4 eV is HSE06's by our DFT code. Spin–orbit coupling is left out, and may narrow that gap by up to a few tenths of an eV.", "At each structure's end our DFT code searched for a lower electronic state, with the net spin free. The atoms were held in that search, so it can miss a state that is lower only once they have moved. At a charge of +4 it found a state 0.29 eV lower, with a net moment of 4.0 μB, which isn't counted, since a carrier is in a band or a wide orbital there, which gains too much by exchange with itself in so small a cell. At a charge of +3 it found a state 0.07 eV lower, with a net moment of 5.0 μB, which isn't counted, since a carrier is in a band or a wide orbital there, which gains too much by exchange with itself in so small a cell. At a charge of 0 the state that counts is that search's, with six unpaired electrons, and lies 0.07 eV below the state with four unpaired electrons from which the search began, which is part of its gain on relaxing. At a charge of −1 it found a state 1.40 eV lower, with a net moment of 5.0 μB, which isn't counted, since a carrier is in a band or a wide orbital there, which gains too much by exchange with itself in so small a cell. At a charge of −3 the state that counts is that search's, with five unpaired electrons, and lies 0.26 eV below the state with three unpaired electrons from which the search began, which is part of its gain on relaxing.", "With r²SCAN+rVV10, VASP also relaxed the states that are stable or nearly so in a larger supercell, of 128 atoms whose images lie 18.4 Å apart, and corrected them likewise. That changed their energies by 0.00 eV at +2 and −0.02 eV at +1. In that cell they and the perfect crystal were last relaxed with four k-points in place of one, which by itself changed their energies by up to 0.01 eV, except that a state with a trapped or a widely spread carrier kept one, and takes that change from a state without it. HSE06 wasn't run in that cell, and its energies at those charges are given the same changes. Any other charge takes the change of the nearest one that was repeated.", "As the Fermi level rises through the gap, the defect's charge goes from +1 to 0. (+1/0) isn't settled: at a charge of 0, a further electron may well be held like the one before it, but this method can't show by how much. It isn't known whether the defect can turn negative.", "Counting from the valence-band top, the study from r²SCAN+rVV10's energies, in the same gap, has (+1/0) not settled.", "At a charge of +1, with five unpaired electrons and 86% of the atoms' spin on one Cr, it has 4 Sb at 2.85 to 2.90 Å and 6 In at 3.25 to 3.37 Å.", "The defect's own relaxation in HSE06 gained 0.00 eV at +4, 0.00 eV at +3, 0.02 eV at +2, 0.01 eV at +1, 0.08 eV at 0, 0.15 eV at −1, 0.05 eV at −2, 0.33 eV at −3 and 0.06 eV at −4.", "At a charge of −4 at least one starting structure didn't settle, or moved atoms too far out for this cell, and is left out. Where Cr has a partly filled d or f shell, its levels are less sure, since its starting structures and spins come from semilocal functionals, and a hybrid too can misplace such a shell.", "These further numbers aren't settled. By HSE06's own states, at +4, +3, +2, +1, 0, −1, −2, −3 and −4, (+1/0) lies 1.07 eV inside the conduction band. The energy of so spread an electron depends on the cell. At its one k-point, the perfect crystal's lowest empty level lies 1.20 eV above the conduction-band bottom, and the electron gains up to 0.07 eV by exchange with itself."], "on DD-RSH-CAM": ["Our DFT code then relaxed the perfect cell and twelve of the defect's structures in DD-RSH-CAM, on the same lattice but without dispersion forces. The perfect cell's atoms hardly moved. The valence-band top is the perfect cell's highest level, moved by DD-RSH-CAM's step from its k-point to the true top, and the gap of 0.4 eV is DD-RSH-CAM's by our DFT code. Spin–orbit coupling is left out, and may narrow that gap by up to a few tenths of an eV. DD-RSH-CAM's share of exact exchange falls from 100% at short range to 7% at long range, which is the inverse of the crystal's electronic permittivity, and is half way between at 0.4 Å.", "At each structure's end our DFT code searched for a lower electronic state, with the net spin free. The atoms were held in that search, so it can miss a state that is lower only once they have moved. At a charge of 0 the state that counts is that search's, with six unpaired electrons, and lies 0.06 eV below the state with four unpaired electrons from which the search began, which is part of its gain on relaxing. At a charge of −1 it found a state 1.35 eV lower, with a net moment of 5.0 μB, which isn't counted, since a carrier is in a band or a wide orbital there, which gains too much by exchange with itself in so small a cell. At a charge of −3 the state that counts is that search's, with five unpaired electrons, and lies 0.29 eV below the state with three unpaired electrons from which the search began, which is part of its gain on relaxing.", "With r²SCAN+rVV10, VASP also relaxed the states that are stable or nearly so in a larger supercell, of 128 atoms whose images lie 18.4 Å apart, and corrected them likewise. That changed their energies by 0.00 eV at +2 and −0.02 eV at +1. In that cell they and the perfect crystal were last relaxed with four k-points in place of one, which by itself changed their energies by up to 0.01 eV, except that a state with a trapped or a widely spread carrier kept one, and takes that change from a state without it. DD-RSH-CAM wasn't run in that cell, and its energies at those charges are given the same changes. Any other charge takes the change of the nearest one that was repeated.", "As the Fermi level rises through the gap, the defect's charge goes from +1 to 0. (+1/0) isn't settled: at a charge of 0, a further electron may well be held like the one before it, but this method can't show by how much. It isn't known whether the defect can turn negative.", "Counting from the valence-band top, the study from r²SCAN+rVV10's energies, in HSE06's gap of 0.4 eV, has (+1/0) not settled.", "At a charge of +1, with five unpaired electrons and 88% of the atoms' spin on one Cr, it has 4 Sb at 2.86 to 2.91 Å and 6 In at 3.25 to 3.37 Å.", "In DD-RSH-CAM some of the charge is in a band at a charge of +4 and +3, so those are left out.", "The defect's own relaxation in DD-RSH-CAM gained 0.03 eV at +2, 0.02 eV at +1, 0.08 eV at 0, 0.22 eV at −1, 0.05 eV at −2, 0.38 eV at −3 and 0.09 eV at −4.", "At a charge of −4 at least one starting structure didn't settle, or moved atoms too far out for this cell, and is left out. Where Cr has a partly filled d or f shell, its levels are less sure, since its starting structures and spins come from semilocal functionals, and a hybrid too can misplace such a shell.", "These further numbers aren't settled. By DD-RSH-CAM's own states, at +4, +3, +2, +1, 0, −1, −2, −3 and −4, (+1/0) lies 0.94 eV inside the conduction band. The energy of so spread an electron depends on the cell. At its one k-point, the perfect crystal's lowest empty level lies 1.13 eV above the conduction-band bottom, and the electron gains up to 0.11 eV by exchange with itself."]}, "run_times": ["HSE06 single point, with a search for lower states, in our DFT code (54 atoms): 318 s on 8 vCPUs (AMD EPYC).", "HSE06 relaxation, with a search for lower states, in our DFT code, 14 runs (54 to 55 atoms): 231 to 7,786 s each on 8 vCPUs (AMD EPYC, Intel Xeon).", "HSE06 band edges of the host in our DFT code (2 atoms): 9 s on 16 vCPUs (Intel Xeon).", "DD-RSH-CAM single point, with a search for lower states, in our DFT code (54 atoms): 512 s on 8 vCPUs (AMD EPYC).", "DD-RSH-CAM relaxation, with a search for lower states, in our DFT code, 14 runs (54 to 55 atoms): 279 to 8,895 s each on 8 vCPUs (AMD EPYC, Intel Xeon).", "DD-RSH-CAM band edges of the host in our DFT code (2 atoms): 11 s on 16 vCPUs (Intel Xeon).", "HSE06 single point of a reference in our DFT code (2 atoms): 29 s on 8 vCPUs (AMD EPYC).", "r²SCAN+rVV10 single point, with a search for lower states, in our DFT code, 2 runs (54 to 55 atoms): 110 to 135 s each on 8 vCPUs (AMD EPYC).", "r²SCAN+rVV10 single point of a reference in our DFT code (2 atoms): 6 s on 8 vCPUs (AMD EPYC)."]}